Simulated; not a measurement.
{"formula": "CeCdI6", "space_group": "P-31m", "property": "Bader charges", "method": {"name": "r²SCAN+rVV10, with Bader's analysis of the density", "program": "our DFT code", "known_error": "In our tests on over 100 crystals, our DFT code's and VASP's mean charges of an element differed by 0.01 e in the median, and by about 0.3 e at most, in perchlorates, where our DFT code's match a calculation with all the electrons."}, "notes": ["A Bader charge is not an oxidation state: in a salt it's usually smaller, and in an alloy it also counts how the atoms share the space.", "Our own script averages the atoms' charges, and gives any maximum of the density on a bond between two like atoms of a non-metal or metalloid to those atoms.", "The values leave out spin–orbit coupling.", "The remaining notes are on the crystal's structure and ground state.", "r²SCAN leaves the 4f electron of trivalent Ce at the Fermi level, which can make an insulator a metal. A partly filled 4f shell has several states in r²SCAN, and a calculation can end in one that is up to 0.1 eV per atom above the lowest."], "caution": "The crystal's structure or ground state is in some doubt; see the notes after the results.", "values": {"mean_charges_e": {"Ce": 1.84, "Cd": 0.85, "I": -0.45}, "mean_basin_volumes_Å3": {"Ce": 20.1, "Cd": 18.5, "I": 48.4}}, "structure": {"cell": {"a": 7.285, "c": 7.203}, "sites": [["Ce", "1a", 0, 0, 0], ["Cd", "1b", 0, 0, 0.5], ["I", "6k", 0.3311, 0, 0.2532]], "relaxed_in": "r²SCAN+rVV10", "starting_structure": "a calculated one from the Alexandria database"}, "ground_state": {"method": "r²SCAN+rVV10", "program": "our DFT code", "energy_above_hull_meV_per_atom": 62, "magnetic_order": "none"}, "notes_on_the_results": {"notes": ["The remaining notes are on the crystal's structure and ground state.", "The crystal's relaxation began in space group C2/m with 8 atoms in the primitive cell, and ended within 0.03 Å of the higher symmetry of space group P-31m.", "At its size, the gap in r²SCAN+rVV10 is typically 20 to 40% too narrow, by our tests, and can be under half the real one.", "Its Ce comes out tetravalent, with no moment, which is doubtful in a compound without N, O, F or Cl: in our tests Ce was trivalent in all 30 such compounds that had a gap and a measured structure, though most of their formulas ask for that. So the real crystal, if it exists, may have moments on Ce, and then a narrower gap or none, whatever the method's usual error."]}, "run_times": {"this_property": ["Our DFT code, r²SCAN+rVV10 single point with Bader charges (8 atoms, 5×5×5 k-mesh): 2.0 min on 4 vCPUs (Intel Xeon)."]}}